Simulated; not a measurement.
{"formula": "Gd2SnH2", "space_group": "I4/mmm", "property": "orbital make-up of the electronic states", "method": {"name": "r²SCAN, with Löwdin's projections of the states", "program": "our DFT code", "known_error": "In our tests on 61 crystals, our DFT code and VASP agreed within 0.05 eV on a centre and 1 point on a share nine times in ten, but another choice of orbitals often changes a share by 10 to 60% of itself, and typically moves a centre by 0.1 eV, or by 0.3 for an early metal's d and 0.7 for a metal's p."}, "notes": ["Our DFT code projects the states on free atoms' orbitals, made orthogonal by Löwdin's method, and our own script averages over energy, so counts and shares are approximate.", "A shell's centre is the mean energy of the middle 80% of its filled states, over all its element's atoms, and its marks are the means around their 10% and 90% points. Its count includes its share of the bonds, so a formally empty shell has one too.", "r²SCAN puts Gd's filled 4f states about 3 eV too high, and its empty ones too low.", "Energies are from the Fermi level, and states are counted down to −12 eV, or −17 for Gd 5d, Sn 5s and Sn 5p. A shell may have gaps between its marks, so its centre is a mean and needn't be a level. Weight in a distant band can pull a mark far out, and the centre too.", "Densities of states are of both spins, and are converged to about 5%, except beside narrow peaks and in dips. Those at the Fermi level are averaged over about 0.1 eV, so beside a steep edge they take in its tail.", "The rest of the states lies in shells that aren't named, such as most elements' outer s, or in no orbital, as between the atoms. Most metals' empty p shells aren't projected on, so their neighbours' counts and shares take in part of that weight.", "The d shell of Gd is wide enough to take in part of the neighbours' states, so its weight in the filled states and at the Fermi level can be too high.", "These states are calculated without spin–orbit coupling, which would split Gd 4f and Sn 5p.", "The remaining notes are on the crystal's structure and ground state.", "r²SCAN can choose the wrong magnetic order in a metal."], "caution": "The crystal's structure or ground state is in some doubt; see the notes after the results.", "structure": {"cell": {"a": 4.017, "c": 10.96}, "sites": [["Gd", "4e", 0, 0, 0.3476], ["Sn", "2a", 0, 0, 0], ["H", "4d", 0, 0.5, 0.25]], "relaxed_in": "r²SCAN", "starting_structure": "a calculated one, made by putting other elements into a structure from the Materials Project or the Crystallography Open Database and relaxing it with the learned potential PET-OMat"}, "values": {"filled_shells": {"Gd 5d": {"electrons_per_atom": 2.1, "centre_eV": -3.11, "lower_mark_eV": -6.5, "upper_mark_eV": -0.7}, "Gd 4f": {"electrons_per_atom": 7.0, "centre_eV": -5.79, "lower_mark_eV": -6.0, "upper_mark_eV": -5.6}, "Sn 5s": {"electrons_per_atom": 1.3, "centre_eV": -7.38, "lower_mark_eV": -8.4, "upper_mark_eV": -5.7}, "Sn 5p": {"electrons_per_atom": 2.9, "centre_eV": -1.99, "lower_mark_eV": -3.8, "upper_mark_eV": -0.7}, "H 1s": {"electrons_per_atom": 1.1, "centre_eV": -5.48, "lower_mark_eV": -6.5, "upper_mark_eV": -4.0}}, "states_at_the_fermi_level_per_eV_per_atom": 0.088, "mean_states_per_eV_per_atom_in_ranges_from_the_fermi_level": {"−1.5 to 0 eV": 0.28, "−0.3 to 0 eV": 0.14, "0 to 0.3 eV": 0.22, "0 to 1.5 eV": 2.04}, "shares_at_the_fermi_level_percent": {"Gd 5d": 57, "Sn 5p": 25, "Gd 4f": 8, "Sn 5s": 3, "H 1s": 1, "the rest": 6}, "states_at_the_fermi_level_per_eV_per_atom_of_its_element": {"Gd 5d": 0.12, "Gd 4f": 0.017, "Sn 5s": 0.012, "Sn 5p": 0.11, "H 1s": 0.003}}, "ground_state": {"method": "r²SCAN", "program": "our DFT code", "energy_above_hull_meV_per_atom": 0, "magnetic_order": "antiferromagnetic"}, "notes_on_the_results": {"notes": ["Within 1.5 eV of the Fermi level the density of states, per eV and atom and averaged over about 0.1 eV, is highest (7.20) at +1.35 eV. Within 1.5 eV of the Fermi level it is lowest (0.078) at −0.05 eV.", "The remaining notes are on the crystal's structure and ground state.", "The crystal's relaxation moved far from the starting structure.", "In its magnetic order, a distortion strains the crystal by up to 0.2%, which is averaged out in the structure that is given."]}, "run_times": {"this_property": ["Our DFT code, r²SCAN single point with density of states (10 atoms, 500 k-points, 2,601-point k-mesh for the density of states, spin-polarised): 2.5 min on 16 vCPUs (Intel Xeon)."]}}